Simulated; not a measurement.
{"title": "Dissociative adsorption, on Ru(0001), with a quarter layer of O in hcp hollows (2×2): Ti(NMe₂)₄ dissociates at its bond to NMe₂", "sort": "dissociative adsorption", "process": "Steps of this sort occur in chemical vapour and atomic layer deposition. These molecules and this surface are one of many combinations that were calculated for comparison, and need not be a working process.", "equation": "Ti(NMe₂)₄ → Ti(NMe₂)₃* + NMe₂*", "notation": "A star marks what is bound to the surface. NMe₂ is dimethylamido.", "surface": "Ru(0001), with a quarter layer of O in hcp hollows (2×2)", "molecules": ["Ti(NMe₂)₄, tetrakis(dimethylamido)titanium (TDMAT)"], "series": [{"series": "on several surfaces: Ti(NMe₂)₄ dissociates at its bond to NMe₂", "what_changes": "the surface", "here": "Ru(0001), with a quarter layer of O in hcp hollows (2×2)"}, {"series": "on Ru(0001), with a quarter layer of O in hcp hollows (2×2): M(NMe₂)₄ dissociates at its bond to NMe₂", "what_changes": "the central atom M", "here": "Ti"}, {"series": "on Ru(0001), with a quarter layer of O in hcp hollows (2×2): TiL₄ dissociates at its bond to L", "what_changes": "the ligand L", "here": "NMe₂"}], "method": {"slab": "The slab was cut from the bulk crystal, with 4 atomic layers. The lowest 2 are held at the bulk's places. The cell has r²SCAN+rVV10's own lattice constants. For this record DFT relaxed all but the 32 held atoms of the slab's 68 (Ru₆₄O₄), in a periodic cell of 10.79 by 10.79 Å at 120° (1.01 nm²) that is 25 Å high.", "dft": "Plane-wave PAW DFT in our DFT code, with a cutoff of 540 eV (around which the plane waves fade out), a 3×3 mesh of k-points shifted from Γ by 0.5 and 0.5 of a step, Gaussian smearing of 0.2 eV and a dipole correction. Each gas is one molecule in a box, at the same cutoff. Structures were converged on r²SCAN+rVV10's own forces, to 0.03 eV/Å unless a doubt says otherwise, by our optimiser, in which a learned potential only chooses the next point. Each energy is then a single point with a search for lower electronic states, magnetic ones included. The values in rev-vdW-DF2 and RPBE are such single points on r²SCAN+rVV10's structures, and not those methods' own minima or saddles. RPBE has no dispersion term, so can put a state that dispersion binds, as it does a large adsorbed molecule, far too high.", "search": "Paths were searched with the potential PET-MAD (PET-MAD-S 1.6, learned from r²SCAN without spin), with D3(BJ) added. From 18 choices of reacting atoms it relaxed 224 poses with the bonds half made, tried to climb from 32 of them to saddles, and drove the bonds from 20 other starts, and found 34 paths, repeats included. The choices were of these sorts: with the molecule's Ti brought to an O atom bonded to three Ru, and its N to a Ru atom bonded to nine Ru; with the molecule's Ti brought to an O atom bonded to three Ru, and its N to a Ru atom bonded to one O and nine Ru; over one Ru atom; with the molecule's Ti brought to a Ru atom bonded to one O and nine Ru, and its N to a Ru atom bonded to nine Ru; with the molecule's Ti brought to a Ru atom bonded to nine Ru, and its N to a Ru atom bonded to one O and nine Ru; with the molecule's Ti brought to a Ru atom bonded to one O and nine Ru, and its N to a Ru atom bonded to one O and nine Ru; with only the ligand brought to a Ru atom bonded to nine Ru. A second learned potential made 192 further searches for saddles and relaxed 200 poses of the adsorbed gas. 8 of the lowest paths were then tried in DFT. The record gives one that runs downhill from the gas if there is one, and otherwise the lowest, preferring those without side reactions. Each saddle has a negative curvature in DFT, and was followed down on both sides. A lower path, or another reaction altogether, may exist. Any barrier between the gas and the path's start wasn't searched for in DFT.", "zero_point_terms": "They are harmonic, from the vibrations of 15 atoms at and around the reacting bonds, with all the others held. Each is for r²SCAN+rVV10's own states, and needn't suit a method whose value is between others. None is given for a value whose free molecule isn't wholly among those atoms.", "warnings": "The optimiser's points go through the program's interface for dynamics, which can warn of a trajectory's energy whenever the search jumps to an unrelated structure. A real change of electronic state at a given structure shows against its single point, and is then listed as a doubt."}, "known_errors": ["This sort of step missed our check against measurements. Against 10 barriers from the gas to the dissociation of H₂, CH₄ and NH₃ on elemental metals, derived from experiments, r²SCAN+rVV10 was off by 0.34 eV on average (55% of their mean size), and too low in 9. Of 24 differences over 0.3 eV between those cases, r²SCAN+rVV10 had the right sign in 24, and was off by 0.26 eV (35%) on average. Most of the references are for a rigid face, where ours relaxes. That of H₂ on Ru is on the way in from the gas, where ours is a later saddle. No precursor was checked.", "In 97 random steps of this kind, searched with one potential, a second search with twice the tries found a path more than 0.1 eV lower, or one with no barrier, in 16, where barriers averaged 0.9 eV. Three slower ones hadn't ended, and neither search can find a mechanism that wasn't among its routes.", "On our structures, mostly of non-metals, VASP's single points repeated 133 of r²SCAN+rVV10's barriers to 0.008 eV on average (1% of their mean size), and 159 reaction energies to 0.012 eV (1%). A finer k-mesh moved such values by under 0.01 eV on average (under 1%), and by 0.17 eV at most.", "Energies are electronic ones, extrapolated to no smearing, with no zero-point, thermal or entropy terms and no spin–orbit coupling. They hold for this slab and coverage, and the slab's size wasn't varied for this case."], "doubts": ["Some of these results are doubtful; see the notes after them."], "reacting_bonds": {"site_and_mechanism": "with the molecule's Ti brought to a Ru atom bonded to one O and nine Ru, and its N to a Ru atom bonded to nine Ru", "bonds_to_break": ["Ti69–N80"], "pairs_that_the_search_drew_together": ["Ti69–Ru52", "N80–Ru64"]}, "outcome": "One saddle was found on the path.", "values": [{"quantity": "barrier, for a later part of the step, with further reactions", "definition": "The energy of the saddle less that of the path's start. It isn't that of the equation as written, since other bonds have changed too (in the path's start, Ru56–N98 and O66–Ti69 formed, and Ti69–N98 lengthened by over a fifth).", "eV": {"r²SCAN+rVV10": 0.09, "rev-vdW-DF2": 0.07, "RPBE": 0.06}, "agreement": "The slab's 2 methods with dispersion span 0.02 eV.", "zero_point_term_to_add_eV": {"r²SCAN+rVV10": -0.03}}, {"quantity": "saddle's energy from the gas, for a later part of the step", "definition": "The energy of the saddle less that of the reactants apart. It's negative where the saddle lies below the gas's level.", "eV": {"r²SCAN+rVV10": -2.46, "rev-vdW-DF2": -1.94, "RPBE": 1.44}, "agreement": "The slab's 2 methods with dispersion agree on the sign, and span 0.52 eV, or 21% of r²SCAN+rVV10's value. RPBE, without dispersion, has the opposite sign to r²SCAN+rVV10."}, {"quantity": "reverse barrier, for a part of the step", "definition": "The energy of the saddle less that of the path's end.", "eV": {"r²SCAN+rVV10": 0.16, "rev-vdW-DF2": 0.17, "RPBE": 0.18}, "agreement": "The slab's 2 methods with dispersion span 0.01 eV, or 6% of r²SCAN+rVV10's value.", "zero_point_term_to_add_eV": {"r²SCAN+rVV10": -0.01}}, {"quantity": "largest rise, with further reactions", "definition": "Each method's own largest rise from one state to a later one, between the reactants and the products, among the states that it calculated. In r²SCAN+rVV10 it's from the path's start to the saddle. It isn't that of the equation as written, since other bonds have changed too (in the path's start, Ru56–N98 and O66–Ti69 formed, and Ti69–N98 lengthened by over a fifth).", "eV": {"r²SCAN+rVV10": 0.09, "rev-vdW-DF2": 0.07, "RPBE": 1.44}, "agreement": "The slab's 2 methods with dispersion span 0.02 eV.", "zero_point_term_to_add_eV": {"r²SCAN+rVV10": -0.03}}, {"quantity": "reaction energy", "definition": "The energy of the path's end less that of the reactants apart. It's negative where the step releases energy. The product is the minimum in which this path ends, and may not be the lowest.", "eV": {"r²SCAN+rVV10": -2.63, "rev-vdW-DF2": -2.11, "RPBE": 1.26}, "agreement": "The slab's 2 methods with dispersion agree on the sign, and span 0.52 eV, or 20% of r²SCAN+rVV10's value. RPBE, without dispersion, has the opposite sign to r²SCAN+rVV10."}, {"quantity": "reaction energy to the lowest product found", "definition": "The same equation's energy, to the lowest product of a separate search over sites and conformers, which a learned potential proposed and DFT relaxed. No path to that product was calculated. This case's series take this value. Its route or site, before it relaxed: with the molecule's Ti brought to an O atom bonded to three Ru, and its N to a Ru atom bonded to one O and nine Ru. In it O66 is bonded to Ti69, Ru62, Ru63 and Ru58; Ti69 is bonded to O66, N98, N80, O67, N89, Ru58, Ru57 and Ru62; N71 is bonded to C70, C72, Ru52 and Ru63.", "eV": {"r²SCAN+rVV10": -3.49, "rev-vdW-DF2": -2.87, "RPBE": 0.59}, "agreement": "The slab's 2 methods with dispersion agree on the sign, and span 0.62 eV, or 18% of r²SCAN+rVV10's value. RPBE, without dispersion, has the opposite sign to r²SCAN+rVV10."}], "rate_constants": {"about": "log₁₀ of rates in s⁻¹ over one saddle at one site, by harmonic transition-state theory. Each takes its method's energies, and r²SCAN+rVV10's quantum vibrations of the atoms that the zero-point terms cover, with those under 50 cm⁻¹ raised to that. The spread is that of the methods with dispersion. It isn't the whole error, since tunnelling, other paths, anharmonic motion and the other atoms' entropy are left out. None is given where a barrier is too low for the theory, or from a molecule that the method binds by under 3kT. They haven't been checked against measurements, and aren't rates of growth or etching.", "tables": [{"of": "Backwards from the path's end over the saddle. That saddle is only a later part's, and an earlier one may lie higher.", "rates": [{"celsius": 100, "log10_per_second": {"r²SCAN+rVV10": 10.2, "rev-vdW-DF2": 10.1, "RPBE": 10.1}, "spread_in_decades": 0.1}, {"celsius": 200, "log10_per_second": {"r²SCAN+rVV10": 10.7, "rev-vdW-DF2": 10.6, "RPBE": 10.6}, "spread_in_decades": 0.1}, {"celsius": 300, "log10_per_second": {"r²SCAN+rVV10": 11.0, "rev-vdW-DF2": 10.9, "RPBE": 10.9}, "spread_in_decades": 0.1}, {"celsius": 400, "log10_per_second": {"r²SCAN+rVV10": 11.2, "rev-vdW-DF2": 11.1, "RPBE": 11.1}, "spread_in_decades": 0.1}]}]}, "states": {"about": "All of these are r²SCAN+rVV10's, unless a key names another method. An atom's number is its place in the cell, and a bonded neighbour is any atom within about 1.3 times the sum of the covalent radii, which at a saddle can be a mere contact. Energies count from the surface before the step, with any arriving gas far away. An imaginary wavenumber is from DFT's curvature along a direction that the optimiser's model gave, so its size is a lower limit. Where a molecule has no bound empty level, its LUMO is a state of its box. A d band's centre is taken from 10 eV below the Fermi level to 5 eV above. The dipole is the whole cell's, and is positive where its positive end is on top.", "in_order": [{"state": "the surface before the step", "is": "a minimum", "bonded_neighbours_Å": {"Ru52": "O66 2.00, 9 Ru at 2.54 to 2.86", "Ru64": "9 Ru at 2.55 to 2.70"}, "bader_charges_e": {"Ru52": 0.24, "Ru64": -0.01}, "work_function_eV": 5.29, "d_band_centres_from_the_fermi_level_eV": {"Ru52": -1.88, "Ru64": -1.7}, "dipole_e_Å": -0.09}, {"state": "the arriving gas", "is": "a molecule of TiC₈H₂₄N₄", "lengths_Å": {"Ti69–N80": 1.91}, "bonded_neighbours_Å": {"Ti69": "N80 1.91, N89 1.91, N98 1.91, N71 1.91", "N80": "C79 1.44, C81 1.45, Ti69 1.91"}, "bader_charges_e": {"Ti69": 2.07, "N80": -1.22}, "homo_lumo_gap_eV": {"r²SCAN+rVV10": 3.46}}, {"state": "the path's start", "is": "a minimum", "energy_eV": -2.55, "lengths_Å": {"Ti69–N80": 2.31, "Ti69–Ru52": 2.81, "N80–Ru64": 2.25}, "bonded_neighbours_Å": {"Ru52": "O66 2.06, 9 Ru at 2.53 to 2.83, Ti69 2.81", "Ru64": "N80 2.25, 9 Ru at 2.64 to 2.76", "Ti69": "N71 1.92, N89 1.93, N98 2.30, N80 2.31, O66 2.03, Ru52 2.81", "N80": "C79 1.47, C81 1.48, Ru64 2.25, Ti69 2.31"}, "bader_charges_e": {"Ru52": 0.07, "Ru64": 0.18, "Ti69": 2.06, "N80": -1.1, "sum over the atoms from the gas": 0.24}, "work_function_eV": 3.75, "dipole_e_Å": 0.77, "other_bonds_since_the_reactants": "Ru56–N98 and O66–Ti69 formed, and Ti69–N98 lengthened by over a fifth"}, {"state": "the saddle", "is": "a saddle", "energy_eV": -2.46, "lengths_Å": {"Ti69–N80": 2.83, "Ti69–Ru52": 2.78, "N80–Ru64": 2.11}, "imaginary_wavenumber_per_cm": 104, "bonded_neighbours_Å": {"Ru52": "O66 2.06, 9 Ru at 2.53 to 2.84, Ti69 2.78", "Ru64": "N80 2.11, 9 Ru at 2.66 to 2.75", "Ti69": "N89 1.92, N71 1.92, N98 2.13, O66 2.00, Ru52 2.78", "N80": "C79 1.46, C81 1.46, Ru64 2.11"}, "bader_charges_e": {"Ru52": 0.04, "Ru64": 0.22, "Ti69": 2.04, "N80": -1.06, "sum over the atoms from the gas": 0.29}, "work_function_eV": 3.66, "dipole_e_Å": 0.82, "other_bonds_since_the_reactants": "Ru56–N98 and O66–Ti69 formed"}, {"state": "the path's end", "is": "a minimum", "energy_eV": -2.63, "lengths_Å": {"Ti69–N80": 3.62, "Ti69–Ru52": 2.73, "N80–Ru64": 1.97}, "bonded_neighbours_Å": {"Ru52": "O66 2.04, 9 Ru at 2.54 to 2.83, Ti69 2.73", "Ru64": "N80 1.97, 9 Ru at 2.69 to 2.75", "Ti69": "N89 1.91, N71 1.94, N98 2.04, O66 2.01, Ru52 2.73, Ru56 3.17", "N80": "C81 1.45, C79 1.45, Ru64 1.97"}, "bader_charges_e": {"Ru52": 0.01, "Ru64": 0.27, "Ti69": 2.01, "N80": -1.01, "sum over the atoms from the gas": 0.39}, "work_function_eV": 3.56, "dipole_e_Å": 0.88, "other_bonds_since_the_reactants": "Ru56–Ti69, Ru56–N98 and O66–Ti69 formed"}]}, "structures": {"about": "Positions in Å of the reacting groups and the atoms that hold them, with the vacuum along +z. The slab is periodic in its plane, so two bonded atoms may be printed a cell apart. The minima and saddles are r²SCAN+rVV10's.", "the path's start": "Ru52 -2.70 7.87 12.30; Ru56 -0.06 7.76 12.43; Ru64 -5.34 7.77 12.43; O66 -2.69 6.27 13.60; Ti69 -2.65 7.65 15.10; C70 -3.21 6.55 17.80; N71 -2.75 6.30 16.44; C72 -2.61 4.87 16.24; H73 -4.06 5.90 18.04; H74 -2.42 6.33 18.54; H75 -3.53 7.58 17.93; H76 -1.83 4.45 16.90; H77 -2.35 4.62 15.21; H78 -3.55 4.35 16.49; C79 -5.64 8.65 15.41; N80 -4.92 7.62 14.64; C81 -5.42 6.35 15.18; H82 -5.42 8.53 16.48; H83 -5.35 9.65 15.12; H84 -6.72 8.55 15.28; H85 -4.89 5.49 14.76; H86 -6.49 6.23 14.97; H87 -5.29 6.32 16.27; C88 -1.86 9.36 17.38; N89 -2.56 9.30 16.10; C90 -2.97 10.65 15.75; H91 -1.44 8.39 17.65; H92 -2.55 9.67 18.18; H93 -1.05 10.09 17.34; H94 -3.52 10.67 14.82; H95 -3.61 11.08 16.53; H96 -2.09 11.31 15.63; C97 0.09 6.29 15.20; N98 -0.40 7.57 14.64; C99 0.38 8.60 15.33; H100 -0.40 5.43 14.75; H101 1.17 6.18 15.06; H102 -0.11 6.27 16.28; H103 0.00 9.59 15.13; H104 0.36 8.42 16.42; H105 1.44 8.56 15.03", "the saddle": "Ru52 -2.71 7.87 12.30; Ru56 -0.04 7.75 12.43; Ru64 -5.36 7.77 12.45; O66 -2.68 6.30 13.62; Ti69 -2.31 7.66 15.05; C70 -3.03 6.66 17.79; N71 -2.62 6.36 16.44; C72 -2.56 4.93 16.26; H73 -3.93 6.08 18.05; H74 -2.25 6.40 18.52; H75 -3.28 7.72 17.91; H76 -1.80 4.48 16.91; H77 -2.33 4.65 15.23; H78 -3.52 4.47 16.52; C79 -5.74 8.62 15.39; N80 -5.10 7.61 14.54; C81 -5.41 6.32 15.15; H82 -5.33 8.54 16.41; H83 -5.58 9.62 15.03; H84 -6.82 8.44 15.46; H85 -4.83 5.51 14.71; H86 -6.47 6.08 15.06; H87 -5.17 6.36 16.22; C88 -1.65 9.43 17.15; N89 -2.44 9.36 15.93; C90 -3.06 10.64 15.70; H91 -1.16 8.48 17.39; H92 -2.29 9.69 18.01; H93 -0.87 10.20 17.07; H94 -3.70 10.62 14.82; H95 -3.67 10.94 16.56; H96 -2.29 11.42 15.53; C97 0.25 6.23 15.26; N98 -0.21 7.52 14.71; C99 0.65 8.54 15.33; H100 -0.29 5.39 14.82; H101 1.31 6.08 15.09; H102 0.08 6.22 16.35; H103 0.30 9.54 15.11; H104 0.69 8.40 16.42; H105 1.68 8.44 14.96", "the path's end": "Ru52 -2.72 7.87 12.32; Ru56 -0.01 7.74 12.43; Ru64 -5.40 7.78 12.50; O66 -2.66 6.33 13.67; Ti69 -1.95 7.71 14.94; C70 -2.86 6.97 17.75; N71 -2.46 6.56 16.42; C72 -2.51 5.11 16.33; H73 -3.81 6.49 18.03; H74 -2.12 6.67 18.51; H75 -3.00 8.04 17.80; H76 -1.79 4.65 17.04; H77 -2.27 4.75 15.33; H78 -3.51 4.73 16.60; C79 -5.92 8.65 15.40; N80 -5.53 7.62 14.46; C81 -5.52 6.36 15.19; H82 -5.14 8.75 16.18; H83 -6.06 9.62 14.93; H84 -6.85 8.36 15.92; H85 -4.95 5.59 14.66; H86 -6.54 5.98 15.32; H87 -5.08 6.51 16.18; C88 -1.31 9.63 16.86; N89 -2.22 9.43 15.74; C90 -3.06 10.59 15.58; H91 -0.76 8.72 17.11; H92 -1.87 9.92 17.76; H93 -0.59 10.43 16.64; H94 -3.84 10.41 14.85; H95 -3.54 10.85 16.54; H96 -2.47 11.46 15.25; C97 0.42 6.17 15.31; N98 0.07 7.48 14.73; C99 1.03 8.45 15.28; H100 -0.19 5.37 14.90; H101 1.47 5.93 15.12; H102 0.26 6.20 16.40; H103 0.75 9.47 15.04; H104 1.10 8.34 16.37; H105 2.03 8.25 14.87"}, "notes_on_the_results": {"doubts": ["At the path's start Ti69–N80 lengthened by over a fifth already. No saddle was located for that, and one may lie higher.", "By the path's start, Ru56–N98 and O66–Ti69 formed, and Ti69–N98 lengthened by over a fifth too. The equation doesn't show that, and the energies include it.", "In the saddle the molecule comes within 2.3 Å of its periodic image, so the values are those of a crowded layer."]}, "run_times": ["search for the step's paths with the learned potential PET-MAD and D3(BJ) (105 atoms): 4,611 s on 16 vCPUs (AMD EPYC).", "first guesses at the step's saddles with the learned potential PET-MAD and D3(BJ) (105 atoms): 579 s on 16 vCPUs (AMD EPYC).", "searches for saddles and their ends with a learned potential, and not DFT, 3 runs (105 atoms): 23 to 485 s each on one shared H100.", "turning groups about their bonds, with no energies: 4 s on 4 vCPUs (AMD EPYC).", "relaxations with a learned potential, and not DFT, 2 runs (105 atoms): 33 to 43 s each on one shared H100.", "checks of the proposed structures with the learned potential PET-MAD and D3(BJ), 2 runs (105 atoms): 33 to 190 s each on 8 vCPUs (AMD EPYC).", "r²SCAN+rVV10 relaxation in our DFT code, with the learned potential PET-MAD choosing the steps, 8 runs (68 to 105 atoms): 155 to 663 s each on 16 vCPUs (AMD EPYC, Intel Xeon).", "r²SCAN+rVV10 single point in our DFT code, with a search for lower electronic states, 11 runs (68 to 105 atoms): 845 to 1,720 s each on 16 vCPUs (AMD EPYC, Intel Xeon).", "r²SCAN+rVV10 relaxation of a molecule in our DFT code, with the learned potential PET-MAD choosing the steps (37 atoms): 52 s on 16 vCPUs (AMD EPYC).", "r²SCAN+rVV10 single point of a molecule in our DFT code, with a search for lower electronic states (37 atoms): 44 s on 16 vCPUs (AMD EPYC).", "r²SCAN+rVV10 search for saddles and their ends in our DFT code, with the learned potential PET-MAD choosing the steps (105 atoms): 3,852 s on 16 vCPUs (AMD EPYC).", "search for the lowest product with the learned potential PET-MAD and D3(BJ) (105 atoms): 1,061 s on 16 vCPUs (Intel Xeon).", "rev-vdW-DF2 single point in our DFT code, with a search for lower electronic states, 2 runs (68 to 105 atoms): 278 to 477 s each on 16 vCPUs (AMD EPYC).", "RPBE single point in our DFT code, with a search for lower electronic states, 2 runs (68 to 105 atoms): 308 to 470 s each on 16 vCPUs (AMD EPYC, Intel Xeon).", "rev-vdW-DF2 single point of a molecule in our DFT code, with a search for lower electronic states (37 atoms): 24 s on 16 vCPUs (AMD EPYC).", "RPBE single point of a molecule in our DFT code, with a search for lower electronic states (37 atoms): 13 s on 16 vCPUs (AMD EPYC).", "rev-vdW-DF2 single points on 3 structures in our DFT code, with a search for lower electronic states (105 atoms): 3,181 s on 16 vCPUs (Intel Xeon).", "RPBE single points on 3 structures in our DFT code, with a search for lower electronic states (105 atoms): 3,583 s on 16 vCPUs (Intel Xeon).", "r²SCAN+rVV10 force constants by finite differences in our DFT code, 5 runs (37 to 105 atoms): 472 to 5,242 s each on 16 vCPUs (AMD EPYC, Intel Xeon)."]}